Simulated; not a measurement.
{"material": "amorphous SiO₂/largely crystalline HfO₂ with an oxide layer of 75% Zr and 25% Nb", "family": "dipole layers between amorphous silica and largely crystalline hafnia", "design": {"dopant": "Nb", "codopant": "Zr", "share": 75}, "added_cations_1e14_per_cm2": {"Nb": 1.81, "Zr": 5.44}, "method": "Learned potentials made this structure. NEP89 quenched the two films, and PET-MAD relaxed them, and then, with every mass set to 25 u, melted the middle of the stack at 5000 K, held it at 3200 K for 4.5 ps, cooled it to 1400 K in 9 ps and then to 100 K, and relaxed it. r²SCAN at 500 eV (PAW, Γ point, dipole correction) then relaxed it for up to 12 steps, towards 0.12 eV/Å. Atoms tagged 0 stayed where the potentials put them, and those tagged 2 moved as one body. The undoped stacks' and crystalline oxides' values were calculated beforehand in the DFT code, with the same PAW files. A threshold shift is the vacuum step of a blank, which is the same stack with a layer of HfO₂, less this stack's.", "check_against_measurements": "This method missed its check: for six elements, differences between mean shifts were 0.32 V off, where 0.25 was allowed and predicting no change gives 0.44. That supports a large change's direction, and not its size. The other quantities are unchecked. No measured shift was compared for Nb. No measured shift was compared for Zr.", "limits": "There is no silicon channel, gate metal or fixed charge, and the layer was put at the interface by hand. The potentials have no explicit long-range electrostatics. PET-MAD's energies favour large dipoles more than r²SCAN's do, so it probably exaggerates differences between layers. The slab's free faces can set its gap. The melt's height is fixed by an assumed volume for each oxide, which the added thickness mostly repeats.", "note": "This is one small glass. Its step scatters from glass to glass by 0.6 to 1.2 V, depending on the layer, so only the mean of many is a prediction. A state's shares are as the DFT code divides it among the atoms, and another division would give other shares.", "zero_of_the_shifts": "The blank only adds HfO₂ to HfO₂, which should shift nothing, yet its vacuum step lies 0.26 ± 0.05 V from that of the stack with no layer, for an unknown cause. So the zero of these shifts is unsure by about that much, and those from the blank were mostly more negative than the measured ones. This layer's mean shift is negative from the blank and positive from the stack with no layer, so the calculation doesn't show which way it moves a threshold.", "threshold_shift_of_all_cells_V": {"mean": -0.087, "standard_error": 0.065, "cells": 128, "mean_from_the_stack_with_no_layer": 0.178}, "r2SCAN": {"vacuum_step_hafnia_less_silica_eV": -0.649, "slab_gap_eV": 3.382, "highest_filled_state_shares": {"O": 0.95, "Si": 0.0, "Hf": 0.05, "Zr": 0.0, "Nb": 0.0}, "lowest_empty_state_shares": {"O": 0.33, "Si": 0.0, "Hf": 0.08, "Zr": 0.02, "Nb": 0.57}, "threshold_shift_V": -0.628, "largest_force_left_eV_per_angstrom": 0.067, "dopants": {"Nb": {"effective_coordination_number": 4.35, "oxygen_bond_angstrom": 1.905, "share_of_its_oxygens_on_Si": 0.0, "share_of_its_oxygens_on_Hf": 0.67}, "Zr": {"effective_coordination_number": 5.13, "oxygen_bond_angstrom": 2.075, "share_of_its_oxygens_on_Si": 0.5, "share_of_its_oxygens_on_Hf": 0.46}}, "Si_O_Si_bridges": 41, "oxygens_on_one_Si": 14, "O_O_bonds": 0}, "structure_from_the_learned_potentials": {"cell_angstrom": [10.5, 10.5, 29.0], "elements": "O O O O O O Si O Si Si Si O O O O O Si Si Si O O O O O O Si Si Si O O O Si O O O O Si O O O O Si O O O O Si Si O O Si Si O O Si O O O O O Si Si Si Si O O O Si O O O Si O O Hf O O Hf Hf Hf O O O Hf O O O O Hf O O O Hf O O Hf O O O O Hf O Hf O O Hf O O O O O O Hf Hf Hf O Hf Hf O O O Hf Hf O Hf O O O Hf O Hf O O O O O O O O Hf Hf O O Hf O O Zr O O O O Zr O Nb Zr O O O O Nb O O O O Zr O O Zr Zr", "tags": "0100011001001011101011011001110111101000011011110111000011000001101010102222111211211221221221212221112212222111221111111222111212112121212222111111111111111111111111111", "positions_angstrom": [[2.609, 7.785, 8.133], [5.374, 4.961, 12.172], [5.663, 5.964, 8.35], [4.306, 8.141, 6.184], [8.296, 1.01, 6.021], [8.915, 8.541, 11.124], [7.735, 1.048, 15.466], [8.242, 5.737, 7.345], [5.286, 4.387, 8.284], [9.029, 4.401, 11.332], [10.488, 8.053, 6.298], [6.395, 3.799, 7.274], [3.55, 2.751, 11.622], [2.153, 3.563, 5.564], [5.297, 3.743, 9.758], [1.049, 9.624, 9.537], [2.198, 3.628, 11.533], [8.825, 5.439, 5.858], [1.263, 8.084, 9.008], [3.838, 4.085, 7.622], [4.755, 0.742, 10.289], [9.094, 8.108, 14.038], [0.274, 1.742, 5.854], [5.961, 2.37, 11.981], [5.049, 8.717, 13.561], [6.728, 1.001, 6.351], [0.624, 3.317, 6.099], [3.704, 9.68, 13.725], [7.602, 6.861, 9.702], [9.43, 0.467, 10.604], [6.477, 1.127, 7.979], [5.787, 0.18, 9.14], [9.357, 3.882, 12.808], [7.019, 10.025, 9.962], [8.562, 10.159, 15.419], [6.797, 8.0, 7.369], [0.707, 3.369, 9.235], [1.538, 8.068, 5.781], [9.853, 0.628, 8.049], [2.889, 5.972, 6.109], [6.051, 10.086, 5.928], [1.894, 6.697, 11.73], [0.939, 1.792, 9.553], [4.785, 4.361, 5.205], [4.242, 0.708, 13.098], [2.005, 3.986, 9.948], [4.591, 1.54, 11.683], [0.085, 0.438, 9.462], [9.567, 6.902, 5.56], [9.933, 3.968, 10.066], [8.206, 10.016, 11.071], [8.015, 7.187, 11.235], [9.976, 4.324, 5.529], [4.895, 9.647, 8.249], [7.15, 6.618, 8.162], [6.222, 2.207, 5.368], [0.832, 7.194, 12.867], [9.074, 6.023, 11.704], [7.487, 4.775, 5.095], [0.604, 3.731, 7.653], [3.409, 4.463, 6.088], [5.507, 8.925, 6.931], [6.265, 3.812, 5.654], [6.006, 3.839, 11.224], [1.255, 7.071, 10.272], [0.049, 7.833, 7.95], [8.469, 2.359, 14.827], [2.859, 7.511, 6.549], [7.54, 4.097, 10.854], [9.984, 9.557, 5.95], [7.608, 10.22, 12.547], [9.77, 0.587, 6.442], [8.959, 3.687, 21.89], [1.966, 8.938, 21.897], [7.209, 10.352, 22.376], [3.709, 1.292, 23.905], [0.239, 4.868, 20.044], [5.534, 9.053, 19.739], [2.04, 5.528, 19.114], [5.461, 2.439, 23.478], [6.4, 4.918, 17.79], [3.786, 5.074, 20.036], [3.714, 8.984, 23.856], [2.276, 5.028, 15.611], [0.663, 8.773, 17.832], [1.962, 6.216, 22.088], [7.212, 6.543, 23.9], [1.854, 7.339, 19.716], [7.21, 5.102, 22.374], [1.961, 3.689, 21.893], [4.395, 2.5, 19.254], [5.464, 3.685, 21.892], [3.71, 10.351, 22.379], [5.158, 7.771, 18.295], [8.96, 8.936, 21.894], [2.234, 8.434, 16.555], [0.212, 6.543, 23.902], [5.459, 0.965, 22.09], [7.211, 1.294, 23.9], [0.097, 6.794, 15.778], [8.941, 8.667, 19.7], [2.51, 6.427, 17.208], [8.96, 2.44, 23.476], [3.712, 3.734, 23.85], [3.074, 9.568, 17.947], [1.963, 7.688, 23.48], [1.961, 0.966, 22.089], [0.21, 1.294, 23.903], [3.713, 6.541, 23.901], [0.35, 1.954, 16.073], [8.707, 9.822, 18.081], [8.947, 7.248, 18.175], [0.211, 10.353, 22.378], [3.711, 5.102, 22.374], [9.488, 8.456, 16.477], [7.374, 10.142, 20.294], [5.585, 4.072, 19.679], [0.397, 9.24, 13.477], [7.308, 5.072, 20.27], [10.332, 0.592, 13.343], [3.526, 6.235, 14.554], [5.462, 7.688, 23.476], [1.961, 2.439, 23.478], [0.21, 8.984, 23.854], [6.891, 6.924, 17.856], [3.694, 10.113, 20.235], [7.131, 2.684, 19.621], [8.961, 0.963, 22.088], [1.81, 9.245, 19.614], [5.459, 8.937, 21.891], [7.724, 0.978, 18.781], [7.122, 7.739, 19.793], [5.462, 6.214, 22.086], [9.624, 1.978, 19.118], [7.208, 8.985, 23.85], [4.092, 1.461, 16.688], [7.211, 3.736, 23.852], [7.34, 7.915, 16.134], [0.208, 3.736, 23.849], [0.211, 5.104, 22.375], [8.962, 7.688, 23.479], [8.962, 6.215, 22.088], [0.064, 9.892, 20.278], [8.926, 3.928, 19.703], [5.932, 3.441, 15.303], [1.171, 2.737, 12.354], [7.644, 3.91, 16.258], [7.452, 1.712, 16.938], [1.632, 4.045, 17.588], [0.735, 9.234, 15.381], [5.696, 0.179, 18.527], [4.654, 2.12, 14.91], [3.412, 7.279, 11.754], [3.848, 0.957, 18.4], [9.804, 6.003, 14.127], [8.187, 5.342, 15.086], [0.614, 4.478, 14.663], [9.212, 3.961, 17.68], [3.138, 3.372, 14.997], [0.528, 2.483, 17.766], [2.17, 5.135, 12.137], [3.405, 9.606, 15.294], [2.329, 9.465, 12.928], [6.876, 7.368, 12.404], [7.183, 9.037, 14.11], [1.847, 1.358, 18.546], [6.322, 0.535, 14.835], [4.74, 6.646, 13.011], [10.432, 2.478, 13.895]]}, "structure_after_r2SCAN": {"cell_angstrom": [10.5, 10.5, 29.0], "elements": "O O O O O O Si O Si Si Si O O O O O Si Si Si O O O O O O Si Si Si O O O Si O O O O Si O O O O Si O O O O Si Si O O Si Si O O Si O O O O O Si Si Si Si O O O Si O O O Si O O Hf O O Hf Hf Hf O O O Hf O O O O Hf O O O Hf O O Hf O O O O Hf O Hf O O Hf O O O O O O Hf Hf Hf O Hf Hf O O O Hf Hf O Hf O O O Hf O Hf O O O O O O O O Hf Hf O O Hf O O Zr O O O O Zr O Nb Zr O O O O Nb O O O O Zr O O Zr Zr", "tags": "0100011001001011101011011001110111101000011011110111000011000001101010102222111211211221221221212221112212222111221111111222111212112121212222111111111111111111111111111", "positions_angstrom": [[2.609, 7.785, 8.133], [5.587, 5.073, 12.086], [5.663, 5.964, 8.35], [4.306, 8.141, 6.184], [8.296, 1.01, 6.021], [9.066, 8.626, 10.931], [8.023, 1.239, 15.216], [8.242, 5.737, 7.345], [5.286, 4.387, 8.284], [9.25, 4.517, 11.293], [10.488, 8.053, 6.298], [6.395, 3.799, 7.274], [3.762, 2.911, 11.578], [2.153, 3.563, 5.564], [5.472, 3.748, 9.746], [1.093, 9.646, 9.512], [2.394, 3.741, 11.417], [8.825, 5.439, 5.858], [1.27, 8.106, 8.98], [3.838, 4.085, 7.622], [4.836, 0.82, 10.241], [9.476, 8.216, 14.03], [0.274, 1.742, 5.854], [6.106, 2.457, 11.986], [5.317, 8.891, 13.318], [6.728, 1.001, 6.351], [0.624, 3.317, 6.099], [3.956, 9.798, 13.554], [7.616, 6.876, 9.688], [9.519, 0.594, 10.54], [6.477, 1.127, 7.979], [5.826, 0.169, 9.121], [9.709, 4.137, 12.772], [7.078, 10.044, 9.932], [8.85, 10.352, 15.195], [6.797, 8.0, 7.369], [0.852, 3.385, 9.206], [1.538, 8.068, 5.781], [9.853, 0.628, 8.049], [2.889, 5.972, 6.109], [6.051, 10.086, 5.928], [2.12, 6.791, 11.569], [1.09, 1.799, 9.455], [4.785, 4.361, 5.205], [4.407, 0.844, 13.003], [2.192, 4.02, 9.824], [4.733, 1.648, 11.606], [0.172, 0.488, 9.414], [9.567, 6.902, 5.56], [10.119, 4.011, 10.046], [8.333, 10.091, 10.971], [8.193, 7.275, 11.144], [9.976, 4.324, 5.529], [4.895, 9.647, 8.249], [7.15, 6.618, 8.162], [6.222, 2.207, 5.368], [1.088, 7.347, 12.687], [9.295, 6.146, 11.55], [7.487, 4.775, 5.095], [0.604, 3.731, 7.653], [3.409, 4.463, 6.088], [5.507, 8.925, 6.931], [6.265, 3.812, 5.654], [6.208, 3.915, 11.192], [1.318, 7.046, 10.183], [0.049, 7.833, 7.95], [8.794, 2.511, 14.554], [2.859, 7.511, 6.549], [7.761, 4.112, 10.887], [9.984, 9.557, 5.95], [7.845, 10.302, 12.464], [9.77, 0.587, 6.442], [9.523, 3.931, 21.564], [2.53, 9.182, 21.571], [7.773, 10.595, 22.049], [4.273, 1.536, 23.578], [0.738, 5.12, 19.773], [6.096, 9.249, 19.459], [2.57, 5.715, 18.904], [6.025, 2.682, 23.152], [6.81, 5.056, 17.514], [4.335, 5.248, 19.777], [4.279, 9.227, 23.529], [2.561, 5.303, 15.465], [1.045, 8.89, 17.658], [2.526, 6.46, 21.761], [7.776, 6.786, 23.573], [2.379, 7.54, 19.451], [7.775, 5.345, 22.048], [2.526, 3.932, 21.567], [4.954, 2.647, 18.8], [6.028, 3.929, 21.565], [4.274, 10.594, 22.053], [5.635, 7.852, 18.176], [9.525, 9.18, 21.567], [2.541, 8.488, 16.319], [0.776, 6.786, 23.576], [6.024, 1.208, 21.764], [7.775, 1.537, 23.574], [1.004, 6.905, 15.44], [9.562, 8.884, 19.349], [3.055, 6.556, 17.064], [9.524, 2.683, 23.149], [4.276, 3.977, 23.523], [3.523, 9.707, 17.645], [2.527, 7.931, 23.153], [2.526, 1.209, 21.763], [0.774, 1.537, 23.576], [4.277, 6.784, 23.574], [0.783, 2.029, 15.856], [9.214, 10.052, 17.75], [9.422, 7.427, 17.794], [0.775, 10.596, 22.052], [4.276, 5.345, 22.047], [9.852, 8.728, 16.231], [7.929, 10.38, 19.973], [6.082, 4.203, 19.379], [0.68, 9.383, 13.322], [7.83, 5.317, 19.905], [10.621, 0.713, 13.154], [3.817, 6.506, 14.355], [6.026, 7.932, 23.149], [2.525, 2.682, 23.151], [0.774, 9.228, 23.527], [7.356, 7.056, 17.649], [4.267, 10.328, 19.91], [7.674, 2.871, 19.408], [9.525, 1.206, 21.761], [2.373, 9.451, 19.356], [6.024, 9.18, 21.564], [8.233, 1.209, 18.497], [7.731, 7.994, 19.477], [6.026, 6.457, 21.759], [10.144, 2.176, 18.82], [7.773, 9.228, 23.524], [4.493, 1.599, 16.259], [7.775, 3.979, 23.525], [7.591, 8.16, 15.947], [0.772, 3.979, 23.522], [0.775, 5.347, 22.049], [9.526, 7.932, 23.152], [9.526, 6.459, 21.762], [0.618, 10.152, 19.962], [9.438, 4.167, 19.409], [6.373, 3.725, 14.994], [1.358, 2.816, 12.158], [8.05, 4.114, 16.037], [7.82, 1.943, 16.682], [2.071, 4.216, 17.376], [1.043, 9.472, 15.22], [6.226, 0.303, 18.143], [5.026, 2.481, 14.545], [3.632, 7.359, 11.49], [4.396, 1.061, 17.973], [10.262, 6.091, 13.946], [8.687, 5.677, 15.07], [0.924, 4.515, 14.563], [9.619, 4.176, 17.412], [3.522, 3.68, 14.738], [1.068, 2.591, 17.537], [2.351, 5.239, 12.021], [3.694, 9.624, 15.104], [2.6, 9.563, 12.735], [7.143, 7.464, 12.375], [7.417, 9.153, 14.05], [2.391, 1.498, 18.269], [6.608, 0.72, 14.628], [4.98, 6.832, 12.812], [10.753, 2.577, 13.796]]}, "run_times": ["melt and quench of 2 cells with the learned potential PET-MAD, 64 runs (169 atoms): 2,537 to 5,374 s each on 4 vCPUs (AMD EPYC, Intel Xeon).", "r²SCAN relaxation, 128 runs (169 atoms): 93 to 1,081 s each on 16 vCPUs (AMD EPYC, Intel Xeon).", "HSE06 single point, 4 runs (169 atoms): 486 to 819 s each on 16 vCPUs (AMD EPYC, Intel Xeon)."]}